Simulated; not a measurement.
{"formula": "CsLiThO3", "space_group": "Cmcm", "property": "refractive index and optical absorption", "method": {"name": "r²SCAN by independent particles, moved to HSE06's gap, without excitons, local fields, phonons or spin–orbit coupling", "program": "dft", "known_error": "In our tests on 54 crystals with direct gaps over 1.2 eV, it missed the refractive index measured below the gap by 3% on average, while Abbe numbers were about a quarter too high, and absorption near the edge was often only half the measured."}, "notes": ["Coordinates of k are in the reciprocal axes of the conventional cell.", "The remaining notes are on the crystal's structure and ground state.", "The gap in r²SCAN is typically 20 to 30% too narrow, by our tests.", "With spin–orbit coupling a gap in r²SCAN is usually too narrow, so it needn't be nearer the real one than the gap without."], "caution": "Some of these results are doubtful; see the notes after them.", "structure": {"cell": {"a": 3.695, "b": 13.093, "c": 9.238}, "sites": [["Cs", "4c", 0, 0.2646, 0.25], ["Li", "4c", 0, 0.5454, 0.25], ["Th", "4a", 0, 0, 0], ["O", "4c", 0, 0.9693, 0.25], ["O", "8f", 0, 0.399, 0.5577]], "relaxed_in": "r²SCAN", "starting_structure": "a calculated one from the Alexandria database"}, "values": {"refractive_index_at_long_wavelengths": 1.81, "electronic_permittivity": 3.29, "refractive_index_at_589_nm": 1.84, "refractive_index_at_589_nm_by_polarisation": {"along a": 1.9, "along b": 1.79, "along c": 1.83}, "birefringence_at_long_wavelengths": 0.097, "birefringence_at_589_nm": 0.103, "abbe_number": 43, "onset_of_direct_absorption_at_1_per_μm_eV": 5.81, "onset_above_band_gap_eV": 0.5, "onset_of_direct_absorption_at_10_per_μm_eV": 6.41, "direct_absorption_at_589_nm_per_μm": 0, "efficiency_of_an_ideal_solar_cell_0.5_μm_thick_by_direct_absorption_percent": 0.0}, "ground_state": {"method": "r²SCAN", "program": "dft", "energy_above_hull_meV_per_atom": 10, "magnetic_order": "none"}, "notes_on_the_results": {"notes": ["Every transition is moved up by 0.97 eV, which makes the least direct gap 5.39 eV, as in HSE06. The band gap in HSE06 is 5.31 eV, and without phonons nothing is absorbed between the two.", "The transition across r²SCAN's least direct gap, at a point near k = (0.52, 0, 0), is forbidden or nearly so: its Kane energy 2|p|²/m is under 0.01 eV. The first transition at that point whose mean Kane energy is 1 eV or more lies 1.31 eV higher.", "Direct absorption that is under 1 per μm, but can still matter in a thick piece, begins at the least direct gap of 5.39 eV.", "Some polarisation reaches 1 per μm at 5.80 eV, and at 5.92 eV all of them do, a spread of 0.12 eV. By axis, it is first reached at 5.80 eV along a, 5.80 eV along b and 5.92 eV along c.", "Up to 12 eV, the mean ε₂, smoothed by 0.1 eV, has peaks of 5.7 at 8.1 eV and 5.0 at 9.0 eV.", "Spin–orbit coupling, which is left out, narrows the least direct gap by 0.27 eV, and may move the onsets by as much.", "The onsets share the error of HSE06's gap. In our tests on crystals other than halides to which it gave 4 to 6 eV, HSE06 missed 14 measured band gaps by 0.4 eV on average, nearly always too narrow, and 28 edges of absorption by as much, either way."]}, "run_times": {"this_property": ["HSE06 single point with band energies (12 atoms, 24 k-points, bands at 7 k-points): 15 s on 16 vCPUs (Intel Xeon).", "r²SCAN single point with independent-particle optics (12 atoms, 96 k-points, 111 bands, k·p interpolation between the k-points): 99 s on 4 vCPUs (Intel Xeon).", "r²SCAN single point with independent-particle optics (12 atoms, 96 k-points, 1 k-point for the optics, 48 empty bands): 24 s on 4 vCPUs (Intel Xeon).", "Together these used 12 vCPU-minutes."]}}